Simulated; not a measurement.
{"material": "amorphous Al₁O₁.₀₉N₀.₂₇ on monolayer WS₂", "family": "amorphous insulators on monolayer channels", "design": {"channel": "WS2", "host": "Al", "guest": null, "share": 0.4, "nitrogen": 0.2}, "what": "one periodic stack of amorphous Al₁O₁.₀₉N₀.₂₇ and monolayer WS₂, with two interfaces", "formula": "Al59W12H8N17O67S24", "method": "A stack is periodic, with one perfect trigonal prismatic sheet of 12 formula units between the two faces of a film of the insulator. The film was melted and quenched alone by the learned potential PET-MAD, with every mass set to 25 u, and four hydrogens on each face, which extra anions balance (two H₂O in an oxide). Restraints kept it within 21 Å, the anions apart, and each hydrogen on an anion near its face. That potential, with D3's dispersion, laid the sheet on the film and set the stack's height. Then r²SCAN+rVV10 relaxed its atoms for up to about eight steps at Γ, and r²SCAN at one other k-point lined up the sheet and the film's middle by the potentials at their atoms. The insulator's edges are medians over 6 cells of the glass alone, which PET-MAD quenched and r²SCAN relaxed. They are from PBE0 with 1/ε∞ of exact exchange, in one snapshot of PET-MAD's zero-point and 300 K vibrations. The sheet is cut from the 2H crystal, as r²SCAN+rVV10 relaxes that. Its edges are the free sheet's in HSE06, each moved as spin–orbit coupling moves r²SCAN's. The code is our DFT code, but for the crystal, the spin–orbit shifts and the glass's ε∞, which are VASP's.", "check_against_measurements": {"summary": "This method failed its check, against 20 barriers for holes by photoemission on MoS₂ and WS₂ of one or more layers. A change of insulator was 1.31 eV off (root mean square), where 0.5 was allowed and predicting no change gives 1.28. The values were 1.0 eV off, and the worst, one each of TiO₂ and ZnO, 2.5 eV. Three changes of channel on silica were 0.95 eV off, against 0.57. Six conduction edges by internal photoemission were from 0.4 eV too low to 1.4 eV too high. These figures are from before hydrogen was tethered to the anions in the melt. The channel's gap, which the barrier for electrons subtracts, is unchecked, as are the density, the permittivity and the bonds.", "properties": {}}, "caveats": ["The barriers rest on the dipoles of the film's faces, which the potential and the assumed amount of hydrogen set, and the standard errors leave that out. The potential feels no long-range field, and nothing keeps a film unpolarised. So a stack's barriers are for the film's middle, between faces whose own can differ by 2 eV. An insulator that is grown on a sheet may meet it quite differently, and its screening of the sheet's gap isn't included.", "A stack has a gap if r²SCAN gives it over 0.3 eV at its one k-point. The others are averaged in, and the mean is unsound if they are the majority.", "By our own rule, a cell is partly crystallised if its cations' strongest Bragg peak is over half a perfect crystal's. Glassy ones have 0.15 to 0.4 of it, and some lie between.", "The hybrid's gaps of these glasses can miss those of real films by about 2 eV either way. Silica's is 9.9 eV against a measured 8.9 (Afanas'ev and Stesmans, 2000).", "The quick quench leaves defects in some films, such as molecules of water, or silicon with under four anions."], "against_photoemission": "This very pair wasn't compared. In the check's Al₂O₃ on monolayer WS₂, the barrier for holes is 0.32 eV above one group's measured value. Nitrogen moves the valence edge, and this design may miss by another amount.", "this_stack": {"electron_barrier_ev": 1.534, "hole_barrier_ev": 2.308, "r2scan_gap_at_one_k_point_ev": 2.143}, "mean_of_all_stacks": {"electron_barrier_ev": 1.687, "hole_barrier_ev": 2.151, "percent_with_a_gap": 100.0}, "partly_crystallised": false, "strongest_bragg_peak_of_the_cations": 0.166, "closest_pair_across_without_hydrogen": {"atoms": "S–O", "angstrom": 3.07}, "hydrogens_on_no_anion": 0, "oxygens_with_two_or_more_hydrogens": 1, "quench_ps": 14.7, "structure_from_learned_potential": {"lattice_angstrom": [[10.97, 0.0, 0.0], [-5.485, 9.5, 0.0], [0.0, 0.0, 27.572]], "sites_fractional": [["W", 0.1575, 0.6449, 0.0564], ["S", 0.8237, 0.3123, 0.999], ["S", 0.8236, 0.3099, 0.1115], ["W", 0.3237, 0.9784, 0.056], ["S", 0.9897, 0.6439, 0.0008], ["S", 0.9898, 0.644, 0.113], ["W", 0.1566, 0.1446, 0.0561], ["S", 0.825, 0.8114, 0.9995], ["S", 0.8231, 0.8116, 0.1128], ["W", 0.3238, 0.479, 0.0558], ["S", 0.9908, 0.1441, 0.9991], ["S", 0.9902, 0.1451, 0.1124], ["W", 0.4905, 0.8116, 0.0556], ["S", 0.1574, 0.4794, 0.9992], ["S", 0.1567, 0.4778, 0.1124], ["W", 0.4907, 0.3122, 0.0556], ["S", 0.1558, 0.977, 0.0], ["S", 0.1577, 0.9789, 0.1129], ["W", 0.6568, 0.6451, 0.0559], ["S", 0.3232, 0.3111, 0.9993], ["S", 0.3241, 0.3124, 0.112], ["W", 0.8234, 0.9778, 0.0558], ["S", 0.4905, 0.6451, 0.999], ["S", 0.4902, 0.6454, 0.1124], ["W", 0.657, 0.1445, 0.0552], ["S", 0.3227, 0.8116, 0.9992], ["S", 0.3244, 0.8126, 0.1125], ["W", 0.8226, 0.4772, 0.0563], ["S", 0.4893, 0.1448, 0.9989], ["S", 0.4916, 0.1461, 0.112], ["W", 0.9899, 0.8114, 0.0566], ["S", 0.6577, 0.4787, 0.9992], ["S", 0.6563, 0.4781, 0.1124], ["W", 0.9909, 0.3113, 0.0554], ["S", 0.6572, 0.978, 0.9989], ["S", 0.6568, 0.9791, 0.1122], ["Al", 0.5634, 0.0458, 0.5683], ["O", 0.7753, 0.2939, 0.649], ["Al", 0.4742, 0.6911, 0.3493], ["O", 0.9752, 0.6865, 0.5218], ["Al", 0.6414, 0.0144, 0.3765], ["O", 0.2952, 0.4349, 0.4869], ["Al", 0.1881, 0.3466, 0.7724], ["O", 0.8242, 0.1471, 0.3685], ["Al", 0.7056, 0.5954, 0.6612], ["O", 0.5372, 0.4883, 0.5338], ["O", 0.7375, 0.6327, 0.7237], ["O", 0.3277, 0.1727, 0.217], ["O", 0.4962, 0.0077, 0.5082], ["Al", 0.0569, 0.5625, 0.7754], ["O", 0.0523, 0.2007, 0.7459], ["Al", 0.4134, 0.5995, 0.46], ["O", 0.5598, 0.1252, 0.3857], ["O", 0.4867, 0.01, 0.7645], ["N", 0.0572, 0.8682, 0.4543], ["Al", 0.6386, 0.3014, 0.4125], ["Al", 0.2021, 0.9808, 0.6806], ["Al", 0.6047, 0.5054, 0.3306], ["N", 0.3841, 0.4363, 0.7439], ["O", 0.6605, 0.3351, 0.7529], ["Al", 0.4385, 0.39, 0.8015], ["Al", 0.1455, 0.0223, 0.3232], ["Al", 0.1686, 0.7698, 0.6069], ["N", 0.1909, 0.5111, 0.7761], ["N", 0.0393, 0.8928, 0.7187], ["O", 0.4987, 0.1651, 0.593], ["O", 0.2419, 0.3347, 0.3691], ["O", 0.0612, 0.6372, 0.3938], ["O", 0.0457, 0.5688, 0.6057], ["Al", 0.1434, 0.8287, 0.4046], ["Al", 0.3791, 0.2914, 0.2666], ["N", 0.2771, 0.8718, 0.6563], ["N", 0.5304, 0.879, 0.6019], ["Al", 0.108, 0.3371, 0.4767], ["O", 0.577, 0.2715, 0.4733], ["N", 0.2982, 0.5413, 0.5815], ["O", 0.7481, 0.5752, 0.4648], ["Al", 0.7308, 0.3852, 0.2654], ["Al", 0.2524, 0.1339, 0.8326], ["O", 0.1343, 0.8734, 0.3467], ["Al", 0.6155, 0.9443, 0.7507], ["N", 0.781, 0.7956, 0.6456], ["O", 0.8141, 0.3873, 0.3922], ["Al", 0.3607, 0.8448, 0.7956], ["Al", 0.9606, 0.8928, 0.6071], ["O", 0.367, 0.1605, 0.7054], ["O", 0.0368, 0.3706, 0.6476], ["O", 0.0309, 0.3464, 0.3245], ["N", 0.9251, 0.6374, 0.7952], ["Al", 0.3961, 0.338, 0.6908], ["Al", 0.6965, 0.6546, 0.419], ["Al", 0.1407, 0.5446, 0.5537], ["Al", 0.9028, 0.5949, 0.5774], ["O", 0.5778, 0.4003, 0.2752], ["O", 0.9926, 0.162, 0.5859], ["O", 0.8344, 0.0684, 0.6621], ["O", 0.7618, 0.1368, 0.7496], ["Al", 0.6455, 0.4379, 0.507], ["Al", 0.3598, 0.6023, 0.7455], ["O", 0.5892, 0.9264, 0.4323], ["O", 0.1053, 0.988, 0.2566], ["O", 0.2514, 0.2932, 0.8258], ["Al", 0.0239, 0.2197, 0.3698], ["O", 0.5243, 0.6264, 0.4098], ["O", 0.469, 0.7737, 0.7746], ["N", 0.2589, 0.0295, 0.5196], ["Al", 0.5167, 0.1965, 0.3329], ["O", 0.5248, 0.596, 0.3144], ["O", 0.607, 0.5063, 0.8175], ["O", 0.6772, 0.2298, 0.3017], ["O", 0.1899, 0.7586, 0.7691], ["Al", 0.1568, 0.0585, 0.4693], ["O", 0.1441, 0.9529, 0.8205], ["O", 0.9183, 0.9, 0.5433], ["N", 0.3374, 0.1622, 0.3187], ["N", 0.542, 0.3583, 0.3742], ["Al", 0.6837, 0.898, 0.6436], ["Al", 0.654, 0.3371, 0.6157], ["O", 0.0573, 0.7664, 0.899], ["Al", 0.2299, 0.4808, 0.6446], ["N", 0.241, 0.7454, 0.546], ["O", 0.91, 0.3866, 0.8081], ["Al", 0.8106, 0.3152, 0.7535], ["O", 0.2815, 0.3736, 0.2667], ["O", 0.3439, 0.8754, 0.8552], ["Al", 0.0662, 0.8201, 0.7737], ["Al", 0.4882, 0.1704, 0.7538], ["Al", 0.161, 0.8321, 0.5057], ["O", 0.7752, 0.3999, 0.206], ["N", 0.5016, 0.7477, 0.5027], ["Al", 0.4096, 0.0887, 0.4742], ["O", 0.0458, 0.0781, 0.355], ["N", 0.7553, 0.4194, 0.5544], ["Al", 0.1654, 0.5523, 0.3964], ["N", 0.1521, 0.0408, 0.6239], ["Al", 0.3451, 0.2576, 0.3782], ["O", 0.2918, 0.2667, 0.5696], ["O", 0.255, 0.3354, 0.6569], ["Al", 0.8919, 0.5602, 0.365], ["O", 0.7752, 0.8111, 0.4545], ["O", 0.3094, 0.152, 0.4323], ["Al", 0.224, 0.4211, 0.3165], ["Al", 0.4104, 0.8235, 0.6601], ["O", 0.7881, 0.044, 0.5036], ["O", 0.0705, 0.3698, 0.4181], ["O", 0.2812, 0.5886, 0.3453], ["Al", 0.9377, 0.0681, 0.5294], ["Al", 0.8475, 0.3048, 0.3374], ["Al", 0.3127, 0.1143, 0.5779], ["Al", 0.9326, 0.4607, 0.6587], ["Al", 0.8343, 0.3147, 0.5335], ["Al", 0.1549, 0.2039, 0.6136], ["O", 0.305, 0.8983, 0.4441], ["Al", 0.2075, 0.8959, 0.8733], ["O", 0.0068, 0.7655, 0.6063], ["Al", 0.7348, 0.5335, 0.7761], ["O", 0.9412, 0.4721, 0.722], ["O", 0.0729, 0.1576, 0.4844], ["Al", 0.6764, 0.8855, 0.4773], ["Al", 0.4126, 0.7357, 0.5595], ["Al", 0.3664, 0.4381, 0.5467], ["O", 0.5555, 0.4172, 0.6524], ["O", 0.4169, 0.2128, 0.8034], ["O", 0.2996, 0.6587, 0.4383], ["O", 0.8719, 0.4815, 0.3072], ["O", 0.7508, 0.1681, 0.5728], ["O", 0.3314, 0.6347, 0.6809], ["Al", 0.879, 0.212, 0.6231], ["Al", 0.8504, 0.8219, 0.7134], ["Al", 0.4253, 0.8445, 0.465], ["O", 0.5536, 0.8686, 0.3405], ["O", 0.2703, 0.0799, 0.8929], ["O", 0.8151, 0.5346, 0.6381], ["N", 0.0166, 0.3883, 0.5206], ["Al", 0.8921, 0.7682, 0.4885], ["O", 0.5702, 0.8887, 0.6912], ["O", 0.7707, 0.6257, 0.3649], ["O", 0.7802, 0.9168, 0.7453], ["Al", 0.8878, 0.0942, 0.726], ["H", 0.1943, 0.0598, 0.2358], ["H", 0.8643, 0.4113, 0.1963], ["H", 0.0808, 0.8941, 0.2471], ["H", 0.3148, 0.2078, 0.1864], ["H", 0.9259, 0.6403, 0.8324], ["H", 0.3451, 0.1313, 0.9158], ["H", 0.9462, 0.335, 0.8251], ["H", 0.056, 0.6986, 0.9212]]}, "structure_after_r2scan": {"lattice_angstrom": [[10.97, 0.0, 0.0], [-5.485, 9.5, 0.0], [0.0, 0.0, 27.572]], "sites_fractional": [["W", 0.1287, 0.6101, 0.054], ["S", 0.7955, 0.2771, 0.9967], ["S", 0.7953, 0.2751, 0.1104], ["W", 0.295, 0.9435, 0.054], ["S", 0.9606, 0.609, 0.9978], ["S", 0.9618, 0.6096, 0.111], ["W", 0.1283, 0.1099, 0.0539], ["S", 0.7958, 0.7764, 0.997], ["S", 0.7947, 0.7767, 0.1109], ["W", 0.2956, 0.4447, 0.0536], ["S", 0.9622, 0.1098, 0.9967], ["S", 0.9617, 0.1102, 0.1107], ["W", 0.4622, 0.777, 0.0536], ["S", 0.1288, 0.4442, 0.9967], ["S", 0.1285, 0.4433, 0.1107], ["W", 0.4626, 0.2773, 0.0538], ["S", 0.1276, 0.943, 0.9975], ["S", 0.1288, 0.9437, 0.1112], ["W", 0.6285, 0.6099, 0.0538], ["S", 0.2952, 0.2771, 0.997], ["S", 0.2954, 0.2779, 0.1101], ["W", 0.7953, 0.9433, 0.0537], ["S", 0.4625, 0.6106, 0.9967], ["S", 0.4621, 0.6106, 0.1107], ["W", 0.6289, 0.1097, 0.0534], ["S", 0.295, 0.777, 0.9969], ["S", 0.2957, 0.777, 0.1108], ["W", 0.7945, 0.4424, 0.0543], ["S", 0.4616, 0.11, 0.9969], ["S", 0.4629, 0.1104, 0.1106], ["W", 0.9618, 0.7767, 0.0542], ["S", 0.6291, 0.4435, 0.9969], ["S", 0.6282, 0.4433, 0.111], ["W", 0.9622, 0.2767, 0.0535], ["S", 0.6289, 0.9431, 0.9966], ["S", 0.6287, 0.9435, 0.1105], ["Al", 0.5685, 0.0536, 0.5695], ["O", 0.7807, 0.3014, 0.6498], ["Al", 0.4816, 0.7002, 0.349], ["O", 0.981, 0.6953, 0.5222], ["Al", 0.6474, 0.0235, 0.3763], ["O", 0.3033, 0.445, 0.4876], ["Al", 0.1933, 0.3552, 0.7743], ["O", 0.8308, 0.1547, 0.3682], ["Al", 0.7109, 0.603, 0.6618], ["O", 0.5451, 0.4954, 0.5361], ["O", 0.7439, 0.6402, 0.7244], ["O", 0.3383, 0.1809, 0.2176], ["O", 0.5037, 0.0165, 0.509], ["Al", 0.0624, 0.5699, 0.7763], ["O", 0.058, 0.2096, 0.7474], ["Al", 0.4215, 0.6095, 0.4604], ["O", 0.5681, 0.1354, 0.3852], ["O", 0.4921, 0.0179, 0.7648], ["N", 0.0646, 0.8769, 0.4546], ["Al", 0.6459, 0.3101, 0.4127], ["Al", 0.2077, 0.9882, 0.6811], ["Al", 0.6136, 0.5153, 0.3309], ["N", 0.3886, 0.4437, 0.7453], ["O", 0.6653, 0.3429, 0.7534], ["Al", 0.4438, 0.3967, 0.8026], ["Al", 0.1539, 0.0308, 0.3241], ["Al", 0.1734, 0.777, 0.6071], ["N", 0.1977, 0.5206, 0.7782], ["N", 0.0449, 0.9004, 0.7193], ["O", 0.5044, 0.1731, 0.5939], ["O", 0.2489, 0.3423, 0.3683], ["O", 0.0693, 0.6452, 0.3943], ["O", 0.0513, 0.5766, 0.6058], ["Al", 0.1518, 0.8374, 0.4051], ["Al", 0.3866, 0.2998, 0.2667], ["N", 0.2837, 0.8806, 0.6561], ["N", 0.5372, 0.8868, 0.6026], ["Al", 0.1154, 0.3457, 0.4769], ["O", 0.5843, 0.2802, 0.4736], ["N", 0.3053, 0.5501, 0.5821], ["O", 0.7531, 0.5844, 0.4657], ["Al", 0.7397, 0.3954, 0.2652], ["Al", 0.2568, 0.141, 0.8338], ["O", 0.1429, 0.8814, 0.3471], ["Al", 0.6214, 0.9522, 0.7515], ["N", 0.7862, 0.8027, 0.6464], ["O", 0.8214, 0.3951, 0.3923], ["Al", 0.367, 0.8526, 0.7958], ["Al", 0.9662, 0.9009, 0.6079], ["O", 0.3732, 0.1689, 0.706], ["O", 0.0429, 0.3787, 0.6481], ["O", 0.0374, 0.3525, 0.3241], ["N", 0.9307, 0.6455, 0.796], ["Al", 0.4012, 0.3461, 0.6918], ["Al", 0.7043, 0.6645, 0.4193], ["Al", 0.1468, 0.5518, 0.554], ["Al", 0.9087, 0.6025, 0.5776], ["O", 0.5854, 0.4083, 0.2757], ["O", 0.9985, 0.1699, 0.5867], ["O", 0.8416, 0.0766, 0.6632], ["O", 0.7672, 0.1447, 0.7503], ["Al", 0.653, 0.4463, 0.5078], ["Al", 0.3653, 0.6095, 0.7467], ["O", 0.5973, 0.9368, 0.4324], ["O", 0.1113, 0.9976, 0.2576], ["O", 0.2575, 0.3013, 0.8275], ["Al", 0.0311, 0.2271, 0.3699], ["O", 0.5316, 0.6352, 0.41], ["O", 0.4756, 0.7817, 0.7752], ["N", 0.2657, 0.0379, 0.5201], ["Al", 0.5251, 0.2069, 0.3324], ["O", 0.539, 0.6106, 0.3144], ["O", 0.6124, 0.5123, 0.8185], ["O", 0.6856, 0.2393, 0.301], ["O", 0.1958, 0.7674, 0.7698], ["Al", 0.1648, 0.0675, 0.4696], ["O", 0.1488, 0.9597, 0.8217], ["O", 0.9236, 0.909, 0.5439], ["N", 0.3448, 0.1713, 0.319], ["N", 0.5496, 0.367, 0.3741], ["Al", 0.6902, 0.9067, 0.6445], ["Al", 0.6604, 0.3456, 0.6162], ["O", 0.0689, 0.7666, 0.8997], ["Al", 0.2364, 0.4894, 0.6454], ["N", 0.2475, 0.7529, 0.5463], ["O", 0.9136, 0.3938, 0.8084], ["Al", 0.8155, 0.3231, 0.7537], ["O", 0.2911, 0.3845, 0.2664], ["O", 0.3527, 0.8847, 0.8555], ["Al", 0.0715, 0.828, 0.7745], ["Al", 0.4935, 0.1781, 0.7544], ["Al", 0.1679, 0.8403, 0.506], ["O", 0.7887, 0.4149, 0.2059], ["N", 0.5109, 0.7585, 0.5029], ["Al", 0.4172, 0.0979, 0.4752], ["O", 0.0525, 0.0845, 0.3563], ["N", 0.7625, 0.4249, 0.5547], ["Al", 0.1741, 0.5614, 0.3967], ["N", 0.1574, 0.0484, 0.6245], ["Al", 0.353, 0.2667, 0.3785], ["O", 0.2967, 0.2745, 0.5704], ["O", 0.2613, 0.344, 0.6577], ["Al", 0.9002, 0.5683, 0.3655], ["O", 0.7833, 0.8216, 0.4544], ["O", 0.3177, 0.1618, 0.4328], ["Al", 0.23, 0.4289, 0.3161], ["Al", 0.4168, 0.8318, 0.6608], ["O", 0.7991, 0.0587, 0.5023], ["O", 0.079, 0.3783, 0.418], ["O", 0.2887, 0.5962, 0.3453], ["Al", 0.9455, 0.0782, 0.5298], ["Al", 0.8546, 0.3127, 0.3372], ["Al", 0.3179, 0.1223, 0.5785], ["Al", 0.9383, 0.4687, 0.6592], ["Al", 0.8384, 0.3174, 0.5327], ["Al", 0.1605, 0.2121, 0.6146], ["O", 0.3136, 0.9082, 0.4444], ["Al", 0.215, 0.9028, 0.8737], ["O", 0.012, 0.7733, 0.6067], ["Al", 0.7402, 0.5409, 0.777], ["O", 0.9471, 0.4802, 0.7226], ["O", 0.0818, 0.1669, 0.4853], ["Al", 0.6858, 0.8976, 0.4773], ["Al", 0.4198, 0.7448, 0.5597], ["Al", 0.3735, 0.4461, 0.5475], ["O", 0.5605, 0.4253, 0.6534], ["O", 0.4209, 0.2187, 0.804], ["O", 0.3075, 0.6681, 0.4388], ["O", 0.8803, 0.4909, 0.3075], ["O", 0.7564, 0.174, 0.5738], ["O", 0.3393, 0.6429, 0.6819], ["Al", 0.885, 0.22, 0.6239], ["Al", 0.856, 0.8294, 0.7143], ["Al", 0.4337, 0.8548, 0.4653], ["O", 0.5566, 0.8775, 0.3405], ["O", 0.2751, 0.0853, 0.8939], ["O", 0.8194, 0.5414, 0.638], ["N", 0.0223, 0.3965, 0.5204], ["Al", 0.8996, 0.7783, 0.4889], ["O", 0.5768, 0.8992, 0.6919], ["O", 0.7791, 0.6338, 0.3657], ["O", 0.7858, 0.9244, 0.7461], ["Al", 0.8939, 0.1024, 0.7272], ["H", 0.1997, 0.0641, 0.2369], ["H", 0.8822, 0.4361, 0.1978], ["H", 0.0751, 0.9021, 0.2469], ["H", 0.3238, 0.2136, 0.1868], ["H", 0.9314, 0.6489, 0.8332], ["H", 0.3487, 0.137, 0.9171], ["H", 0.9416, 0.3406, 0.8284], ["H", 0.074, 0.6927, 0.9164]]}, "definitions": "The barrier for holes is the channel's valence edge less the insulator's, and that for electrons is the insulator's conduction edge less the channel's. By our own rule, the glass's valence edge passes over one filled level for every 20 anions, which in oxides usually puts it 0.2 to 0.7 eV under the highest, and with nitrogen can put it further. Its conduction edge passes over up to as many empty levels that are spread over fewer than ten atoms.", "run_times": ["r²SCAN and HSE06 on the channel in our DFT code, 2 runs (3 to 12 atoms): 22 to 28 s each on 16 vCPUs (AMD EPYC, Intel Xeon).", "melt, quench and vibrations of the glass with PET-MAD, 6 runs (130 atoms): 1,934 to 3,005 s each on 4 vCPUs (AMD EPYC).", "r²SCAN relaxation of the glass in our DFT code, 6 runs (130 atoms): 76 to 394 s each on 16 vCPUs (AMD EPYC, Intel Xeon).", "levels of the glass in our DFT code, once with HSE06 and twice with dielectric-dependent PBE0, 6 runs (130 atoms): 138 to 437 s each on 16 vCPUs (AMD EPYC, Intel Xeon).", "melt and quench of the film with PET-MAD, 16 runs (151 atoms): 1,506 to 2,755 s each on 4 vCPUs (AMD EPYC, Intel Xeon).", "relaxation of the sheet on the film with PET-MAD and D3, 16 runs (187 atoms): 468 to 978 s each on 4 vCPUs (AMD EPYC, Intel Xeon).", "r²SCAN+rVV10 relaxation of the stack in our DFT code, 16 runs (187 atoms): 49 to 110 s each on 16 vCPUs (AMD EPYC, Intel Xeon)."]}